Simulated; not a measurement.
{"title": "A matched pair for the selective deposition of Ru: RuO₄, with EtI as the inhibitor, on Cu(111) and on SiOCH", "precursor": "RuO₄ [ruthenium tetroxide]", "inhibitor": "EtI [iodoethane]", "co-reactant": "H₂ [hydrogen]", "series": ["Selective deposition: RuO₄ [ruthenium tetroxide], after each inhibitor, on two surfaces. The first is bare Cu(111), and the second is methylated amorphous SiO₂ (a model of SiOCH), with 2.8 Si–CH₃ and 1.4 OH per nm²"], "method": "Plane-wave PAW DFT, on periodic slabs. Learned potentials quenched any glass and proposed the poses and paths, and r²SCAN+rVV10 refined the lowest, so it gives the structures, bond lengths and charges. The other functionals' energies are single points on those structures, with hybrids only where the slab has a gap. A lower pose or path may exist, and only a few sorts of first reaction were searched. On a layer those were up to three sorts at what is left of the surface, and one attack on the inhibitor.", "known_errors": "Such calculations failed our test of whether they predict a measured selectivity. A kinetic rule, which we fixed beforehand, turned their energies into a call of growth on one surface, on the other, or with no selectivity. It was right for 22 of 50 published cases (44%), where always saying “no selectivity” is right for 25. Of the 25 selective cases it got 6 and had 3 backwards, and it called 9 of the other 25 selective. Where all the functionals agreed it was right for 19 of 38. On 24 further cases it got 11, as does that same guess. This tests the slabs, the energies and that rule together, and says nothing of any one energy's accuracy. The simpler comparisons of rates that are given here weren't tested themselves, and neither they nor the methods' agreement should be read as a forecast of whether or where a film grows. Each surface is one small, ideal patch, which is taken to stay as it is. A rate is that of the most reactive site that was found, however scarce, so a face with few such sites can seem as reactive as one with many. Steps, grain boundaries, dirt, later reactions, the precursor's decomposition in the gas and the growth of nuclei are left out, so a ratio of first steps' rates isn't a film's selectivity. This method's transition states missed our check against measurements: r²SCAN+rVV10 put 18 of 19, mostly of small molecules on silicon and metals, lower against the gas than experiments do, and was off by 0.38 eV on average (76% of their mean size, or 3.7 decades in a rate at 250 °C), and rev-vdW-DF2 by 0.30 eV (59%). A second check judged r²SCAN+rVV10's mean errors by pass marks that we fixed beforehand. Its measurements are mostly of small molecules, and its desorptions mostly of weakly bound ones, near 200 K. The 55 free-energy barriers to desorption from metals were 22% off, mostly too high, which passes, but is no better than guessing one value for all (rev-vdW-DF2 was 30% off, mostly too low, and misses). Without Au and Ag r²SCAN+rVV10's error is 32%, which would miss. The 31 on bare oxides and graphite were 18% off, which passes (rev-vdW-DF2 was 29% off, and misses). The 20 prefactors of desorption were 1.5 decades off, mostly too high, which only just passes, but is no better than guessing one value for all. The 16 free-energy barriers to a first reaction on metals were 26% off, mostly too low, which misses (rev-vdW-DF2 was 26% off, mostly too low, and misses). The 14 free-energy barriers to a layer's decomposition on metals were 51% off, mostly too high, which misses, and is no better than guessing one value for all (rev-vdW-DF2 was 50% off, and misses). The worst was four times too high, in a perfect layer that left its fragments no free site, and 3 more layers gave no value. The 10 chances that a precursor reacts at a collision were 4.2 decades off, too high in 8, which misses, and is no better than guessing one value for all (rev-vdW-DF2 was 4.0 decades off, too high in 8, and misses). About half of those references are our estimates from the dose that saturates a face, whereas the calculation is for its best site. The 12 chances that H₂ or CH₄ reacts at a collision with a metal were 1.6 decades off, too high in 12, which passes (rev-vdW-DF2 was 1.0 decades off, too high in 10, and passes). The 43 full layers' densities were 27% off, which misses. On metals the outcome was right for 42 of 43 molecules that react on heating, and 18 of 27 that leave whole, which misses. Another 5 of its slowest cases hadn't ended. No rate was checked for a precursor of Mo, Ru or Hf, on a native oxide, or for any precursor on a layer. The SiOCH slab may not be in its lowest form. ", "definitions": "Energies are electronic ones, in eV, with no zero-point term. A binding energy, a top and a reaction energy count from the surface and the molecule apart, and are negative where they lie lower. A reaction's top is its highest saddle, or what stands in for one, and its products may lie higher still. Its barrier is that top above the whole molecule's bound state, as it's given. No barrier was searched between that state and the gas or a path's start, so the desorption barrier is taken as the binding's size. A reaction's values are those of the site where its path was followed, and its product may lie lower at another. A table of the fastest reaction's rates takes each method's own fastest at each temperature. But on a layer each reaction's way in from the gas was followed too, and gives the top where it's the harder step. A layer's loss counts from the intact layer, with any co-reactant apart. It's that of one of the better-held molecules, so a weaker one may go sooner, and the last ones later. A method that has no value for it is given r²SCAN+rVV10's in the fates. Those and the uptakes are a freshly dosed layer's, before any co-reactant. A star marks what is bound to the surface, and ·H a molecule or ligand that has taken up a hydrogen.", "rates": {"about": "Rates are by transition-state theory, from each named method's energies on r²SCAN+rVV10's structures, with a value for each temperature. The spread is the range of the methods' logarithms. rev-vdW-DF2 and optB88-vdW are close kin, so their agreement shows little. Gases are ideal, with their translation, rigid rotation, symmetry number and spin. Calculated vibrations are r²SCAN+rVV10's harmonic ones, of the whole molecule and of the surface's light atoms that it engages. A small imaginary one counts as real, and any under 50 cm⁻¹ is raised to that. Vibrations from the clean face are r²SCAN+rVV10's harmonic ones for the same sort of state without the inhibitor, so they leave out any entropy that crowding takes. Estimated vibrations come from a rule of ours, which turns a gas's rigid motions into soft vibrations and is fitted to calculated ones, so their prefactors are only typical ones. On 919 calculated states, most of them outside that fit, it misses the free energy's thermal part by 12% on average (about 13-fold in a rate at 280 °C), and by far more with bulky ligands, so it's shifted to match a like calculated state where there is one. Every site is taken to cover 0.2 nm², to match the calculated one, to ignore its neighbours and to trap each molecule that strikes it while it's empty. Desorption follows from that by detailed balance. “At once” marks a constant over kT/h, about 10¹³ s⁻¹, where this theory fails and no spread is given. A reaction's rate is how fast an unreacted site is converted for good, if that were its only reaction. A product can fall back until its by-product leaves, or until a further step uses it up, which is assumed to take a second. Only the time that a site spends unreacted is counted, so a rate can exceed that step's. A reaction with no barrier, whose product lies below the bound molecule, is taken straight from the gas, with no wait as that molecule, so its rate is an upper limit. A layer's group that leaves as a molecule counts as lost only once it's in the gas. An H atom that splits off an arriving molecule on a metal is assumed not to return. The rate includes the wait for a molecule, so it can't exceed the collisions, and methods that all reach that limit may still differ on the barrier. Tunnelling, other conformers and a weakly bound molecule's free gliding are left out, so the spread isn't the whole error. These are single steps on an ideal face, and not rates of growth.", "celsius": [150, 250, 350], "pressures_Pa": {"precursor": 10, "inhibitor": 100, "co-reactant": 100}}, "surfaces": {"Cu(111)": {"is": "bare Cu(111)", "work_function_eV": {"r²SCAN+rVV10": 4.93}}, "SiOCH": {"is": "methylated amorphous SiO₂ (a model of SiOCH), with 2.8 Si–CH₃ and 1.4 OH per nm²", "note": "This is one patch of 1.5 nm² of one glass, whose sites differ from each other and from other patches'. It has strained small rings, and hollows about 5 Å deep. Its methyls are all on top, where a real low-k film also has them inside, and often pores.", "slab's_band_edges_from_the_vacuum_eV": {"r²SCAN+rVV10": {"highest_filled": -7.73, "lowest_empty": -1.43}, "HSE06-D3(BJ)": {"highest_filled": -8.57, "lowest_empty": -1.24}}}}, "precursor_on_the_clean_surfaces": {"Cu(111)": {"cell": "0.88 nm², 64 atoms before the gas, 4×4 k-points and 540 eV", "whole_molecule": {"held_by": "9 bonds between its O and the face's Cu and 1 bond between its Ru and the face's Cu", "shortest_distances_Å": {"its O to the face's Cu": 1.97, "its Ru to the face's Cu": 2.66}, "its_most_stretched_bond": "Ru–O, by 14%", "bader_charge_of_the_bound_molecule_e": -1.94, "binding_energy_eV": {"r²SCAN+rVV10": -3.62, "rev-vdW-DF2": -2.58, "optB88-vdW": -2.7, "spread": "1.04 eV (29%)"}, "vibrations": "calculated", "desorption": {"log10_prefactor_per_second_at_250_C": 16.9, "log10_rate_constant_per_second": {"r²SCAN+rVV10": [-25.5, -17.4, -11.9], "rev-vdW-DF2": [-13.1, -7.3, -3.5], "optB88-vdW": [-14.5, -8.4, -4.4], "spread": [12.4, 10.1, 8.4]}}}, "fastest_reaction_by_r²SCAN+rVV10_at_250_C": {"equation": "RuO₄ → RuO₃* + O*", "doubts": ["Some of these results are doubtful; see the notes after them."], "sort": "scission of its Ru–O bond", "lengths_at_its_top_Å": {"Ru–O, parting": 2.71}, "bader_charge_of_the_gas's_atoms_at_its_end_e": -2.28, "barrier_eV": {"r²SCAN+rVV10": 0.81, "rev-vdW-DF2": 0.79, "optB88-vdW": 0.8, "spread": "0.02 eV (2%)"}, "top_eV": {"r²SCAN+rVV10": -2.81, "rev-vdW-DF2": -1.79, "optB88-vdW": -1.9, "spread": "1.02 eV (36%)"}, "reaction_energy_eV": {"r²SCAN+rVV10": -3.31, "rev-vdW-DF2": -2.19, "optB88-vdW": -2.28, "spread": "1.12 eV (34%)"}, "vibrations": "calculated", "log10_prefactor_per_second_at_250_C": 13.0, "notes_on_the_results": {"doubts": ["By r²SCAN+rVV10 at 250 °C its product mostly falls back, so its rate rests on the assumed further step, and would be higher if that is quicker, as when its parts move apart on the metal or one of them desorbs.", "One of its bonds parts where no saddle was located, so its saddle is that of another stage.", "Its reaction energy is that of a lower form of the product, to which no way was calculated."]}}, "log10_rate_of_the_fastest_reaction_per_site_per_second": {"r²SCAN+rVV10": [-3.0, -2.3, -1.9], "rev-vdW-DF2": [-3.9, -3.1, -2.5], "optB88-vdW": [-4.2, -3.3, -2.7], "spread": [1.2, 1.0, 0.8]}}, "SiOCH": {"cell": "1.45 nm², 109 atoms before the gas, 1×1 k-points and 540 eV", "doubts": ["Some of these results are doubtful; see the notes after them."], "whole_molecule": {"held_by": "1 hydrogen bond between its O and the face's H", "shortest_distances_Å": {"its O to the face's H": 2.04}, "bader_charge_of_the_bound_molecule_e": -0.03, "binding_energy_eV": {"r²SCAN+rVV10": -0.6, "rev-vdW-DF2": -0.48, "optB88-vdW": -0.69, "HSE06-D3(BJ)": -0.7, "ωB97M-V": -0.58, "spread": "0.22 eV (37%)"}, "vibrations": "calculated", "desorption": {"log10_prefactor_per_second_at_250_C": 15.4, "log10_rate_constant_per_second": {"r²SCAN+rVV10": [9.5, 10.7, 11.4], "rev-vdW-DF2": [11.0, 11.9, 12.5], "optB88-vdW": [8.5, 9.8, 10.7], "HSE06-D3(BJ)": [8.4, 9.8, 10.6], "ωB97M-V": [9.8, 10.9, 11.6], "spread": [2.6, 2.1, 1.9]}}}, "fastest_reaction_by_r²SCAN+rVV10_at_250_C": {"equation": "C–H* + RuO₄ → C–(RuO₄·H)*", "doubts": ["Some of these results are doubtful; see the notes after them."], "sort": "addition of the face's C–H to two of its oxo ligands", "lengths_at_its_top_Å": {"C–H, parting": 1.49, "H–O, forming": 1.12, "O–C, forming": 2.27}, "bader_charge_of_the_gas's_atoms_at_its_end_e": -1.21, "barrier_eV": {"r²SCAN+rVV10": 1.39, "rev-vdW-DF2": 1.3, "optB88-vdW": 1.37, "HSE06-D3(BJ)": 1.3, "ωB97M-V": 1.37, "spread": "0.09 eV (6%)"}, "top_eV": {"r²SCAN+rVV10": 0.78, "rev-vdW-DF2": 0.83, "optB88-vdW": 0.68, "HSE06-D3(BJ)": 0.6, "ωB97M-V": 0.79, "spread": "0.23 eV (29%)"}, "reaction_energy_eV": {"r²SCAN+rVV10": -1.36, "rev-vdW-DF2": -1.07, "optB88-vdW": -1.23, "HSE06-D3(BJ)": -2.16, "ωB97M-V": -2.54, "spread": "1.47 eV (108%)"}, "vibrations": "calculated", "log10_prefactor_per_second_at_250_C": 11.5, "notes_on_the_results": {"doubts": ["Its reaction energy is that of a lower form of the product, to which no way was calculated."]}}, "log10_rate_of_the_fastest_reaction_per_site_per_second": {"r²SCAN+rVV10": [-8.9, -7.2, -6.0], "rev-vdW-DF2": [-9.5, -7.7, -6.4], "optB88-vdW": [-7.7, -6.3, -5.2], "HSE06-D3(BJ)": [-6.7, -5.4, -4.5], "ωB97M-V": [-9.0, -7.3, -6.1], "spread": [2.8, 2.3, 1.9]}, "other_reactions": [{"equation": "O–H* + RuO₄ → O–RuO₃(OH)*", "r²SCAN+rVV10": {"top_eV": 0.74, "reaction_energy_eV": 0.54}, "notes_on_the_results": {"doubts": ["At 250 °C its product mostly falls back."]}}], "notes_on_the_results": {"doubts": ["The search for poses also met a reacted state at about -1.7 eV in r²SCAN+rVV10, below the bound molecule and every product on the surface that is given. No path to it is given, so the molecule may be held more firmly than these values and rates suggest."]}}}, "inhibitor_on_the_clean_surfaces": {"Cu(111)": {"cell": "0.88 nm², 64 atoms before the gas, 4×4 k-points and 510 eV", "whole_molecule": {"held_by": "2 bonds between its I and the face's Cu", "shortest_distances_Å": {"its I to the face's Cu": 2.72}, "bader_charge_of_the_bound_molecule_e": 0.09, "binding_energy_eV": {"r²SCAN+rVV10": -0.87, "rev-vdW-DF2": -0.66, "optB88-vdW": -0.7, "spread": "0.21 eV (24%)"}, "vibrations": "calculated", "desorption": {"log10_prefactor_per_second_at_250_C": 16.0, "log10_rate_constant_per_second": {"r²SCAN+rVV10": [6.7, 8.5, 9.7], "rev-vdW-DF2": [9.2, 10.5, 11.4], "optB88-vdW": [8.7, 10.1, 11.1], "spread": [2.5, 2.0, 1.7]}}}, "fastest_reaction_by_r²SCAN+rVV10_at_250_C": {"equation": "EtI → I* + C₂H₅*", "sort": "scission of its C–I bond", "lengths_at_its_top_Å": {"C–I, parting": 2.71}, "bader_charge_of_the_gas's_atoms_at_its_end_e": -0.65, "barrier_eV": {"r²SCAN+rVV10": 0.26, "rev-vdW-DF2": 0.34, "optB88-vdW": 0.33, "spread": "0.08 eV (31%)"}, "top_eV": {"r²SCAN+rVV10": -0.61, "rev-vdW-DF2": -0.32, "optB88-vdW": -0.37, "spread": "0.29 eV (48%)"}, "reaction_energy_eV": {"r²SCAN+rVV10": -1.85, "rev-vdW-DF2": -1.29, "optB88-vdW": -1.28, "spread": "0.57 eV (31%)"}, "vibrations": "calculated", "log10_prefactor_per_second_at_250_C": 13.7}, "log10_rate_of_the_fastest_reaction_per_site_per_second": {"r²SCAN+rVV10": [5.3, 5.2, 3.6], "rev-vdW-DF2": [3.9, 1.0, -0.9], "optB88-vdW": [3.8, 0.9, -1.0], "spread": [1.5, 4.3, 4.6]}, "other_reactions": [{"equation": "EtI → C₂H₄I* + H*, by C–H scission", "doubts": ["Some of these results are doubtful; see the notes after them."], "r²SCAN+rVV10": {"top_eV": 0.65, "reaction_energy_eV": -0.34}, "notes_on_the_results": {"doubts": ["Another proposed path, which might be lower, came to nothing in DFT.", "Its reaction energy is that of a lower form of the product, to which no way was calculated."]}}]}, "SiOCH": {"cell": "1.45 nm², 109 atoms before the gas, 1×1 k-points and 540 eV", "whole_molecule": {"held_by": "1 hydrogen bond between its I and the face's H", "shortest_distances_Å": {"its I to the face's H": 2.67}, "bader_charge_of_the_bound_molecule_e": 0.04, "binding_energy_eV": {"r²SCAN+rVV10": -0.54, "rev-vdW-DF2": -0.53, "optB88-vdW": -0.73, "HSE06-D3(BJ)": -0.7, "ωB97M-V": -0.58, "spread": "0.20 eV (37%)"}, "vibrations": "calculated", "desorption": {"log10_prefactor_per_second_at_250_C": 16.5, "log10_rate_constant_per_second": {"r²SCAN+rVV10": [11.4, 12.4, 13.1], "rev-vdW-DF2": [11.6, 12.5, "at once"], "optB88-vdW": [9.2, 10.6, 11.5], "HSE06-D3(BJ)": [9.6, 10.9, 11.8], "ωB97M-V": [10.9, 12.0, 12.7], "spread": [2.4, 1.9, null]}}}, "fastest_reaction_by_r²SCAN+rVV10_at_250_C": {"equation": "O–H* + EtI → O–C₂H₅* + HI", "sort": "exchange of its I with the face's O–H", "lengths_at_its_top_Å": {"O–H, parting": 1.0, "C–I, parting": 3.28, "H–I, forming": 2.28, "C–O, forming": 2.32}, "barrier_eV": {"r²SCAN+rVV10": 2.09, "rev-vdW-DF2": 2.01, "optB88-vdW": 2.06, "HSE06-D3(BJ)": 2.35, "spread": "0.34 eV (16%)"}, "top_eV": {"r²SCAN+rVV10": 1.55, "rev-vdW-DF2": 1.48, "optB88-vdW": 1.33, "HSE06-D3(BJ)": 1.65, "spread": "0.32 eV (21%)"}, "reaction_energy_with_the_by_product_in_the_gas_eV": {"r²SCAN+rVV10": 0.25, "rev-vdW-DF2": 0.23, "optB88-vdW": 0.14, "HSE06-D3(BJ)": 0.23, "spread": "0.11 eV (44%)"}, "desorption_barrier_of_the_by_product_eV": {"r²SCAN+rVV10": 0.3, "rev-vdW-DF2": 0.29, "optB88-vdW": 0.34, "HSE06-D3(BJ)": 0.35, "spread": "0.06 eV (20%)"}, "vibrations": "calculated", "log10_prefactor_per_second_at_250_C": 13.0}, "log10_rate_of_the_fastest_reaction_per_site_per_second": {"r²SCAN+rVV10": [-17.1, -13.5, -11.1], "rev-vdW-DF2": [-16.2, -12.8, -10.5], "optB88-vdW": [-14.5, -11.4, -9.3], "HSE06-D3(BJ)": [-18.3, -14.5, -11.9], "spread": [3.8, 3.1, 2.6]}}}, "inhibitor_layers": {"Cu(111)": {"form": "a layer of C₂H₅ and I from EtI, held by C–Cu bonds (EtI → C₂H₅* + I*)", "molecules_in_the_cell": 4, "molecules_per_nm2": 2.7, "height_Å": 3.8, "bonds_to_the_face_of_its_largest_fragment": {"C–Cu": {"for_each_molecule": 3.0, "mean_Å": 2.26}}, "share_of_the_face_hidden_from_above": 0.83, "widest_opening_from_above_Å": 1.5, "widest_opening_with_one_missing_Å": 5.1, "energy_of_adding_the_first_eV": {"r²SCAN+rVV10": -1.86, "rev-vdW-DF2": -1.28, "optB88-vdW": -1.25, "spread": "0.61 eV (33%)"}, "loss_by_heat": {"equation": "C₂H₅* → C₂H₄ + H*", "top_eV": {"r²SCAN+rVV10": 0.78, "rev-vdW-DF2": 0.77, "optB88-vdW": 0.82, "spread": "0.05 eV (6%)"}, "reaction_energy_with_the_by_product_in_the_gas_eV": {"r²SCAN+rVV10": 0.95, "rev-vdW-DF2": 0.73, "optB88-vdW": 0.74, "spread": "0.22 eV (23%)"}, "vibrations": "calculated", "log10_rate_per_molecule_per_second": {"r²SCAN+rVV10": [5.0, 6.5, 7.5], "rev-vdW-DF2": [5.1, 6.5, 7.6], "optB88-vdW": [4.5, 6.1, 7.2], "spread": [0.6, 0.4, 0.4]}}, "loss_by_H₂": {"equation": "C₂H₅* + H₂ → C₂H₆ + H*", "top_eV": {"r²SCAN+rVV10": 0.5, "rev-vdW-DF2": 0.68, "optB88-vdW": 0.78, "spread": "0.28 eV (56%)"}, "reaction_energy_with_the_by_product_in_the_gas_eV": {"r²SCAN+rVV10": -0.98, "rev-vdW-DF2": -0.98, "optB88-vdW": -0.91, "spread": "0.07 eV (7%)"}, "vibrations": "calculated", "log10_rate_per_molecule_per_second": {"r²SCAN+rVV10": [-1.4, -0.4, 0.4], "rev-vdW-DF2": [-3.6, -2.1, -1.1], "optB88-vdW": [-4.8, -3.1, -1.9], "spread": [3.4, 2.7, 2.3]}}}, "SiOCH": {"no_layer": "No layer was built, since by r²SCAN+rVV10 the whole molecule leaves within a second even at 100 °C, and no reaction that was found would leave a lasting product within an hour at 1 kPa and up to 400 °C."}}, "precursor_on_a_full_layer": {"Cu(111)": {"note": "These take the layer as given, though r²SCAN+rVV10 doesn't show it to stay at 150 or 250 or 350 °C.", "cell": "1.48 nm², with 140 atoms in the slab and its layer, 2×2 k-points and a cutoff of 540 eV", "not_searched": ["The products of scission of its Ru–O bond didn't keep their bonds as DFT relaxed them."], "whole_molecule": {"held_by": "bonding of its O to the face's Cu and bonding of its Ru to the face's Cu", "shortest_distances_Å": {"its O to the face's Cu": 1.96}, "height_of_its_Ru_above_the_undisturbed_layer's_highest_heavy_atom_Å": -0.3, "bader_charge_of_the_bound_molecule_e": -2.0, "binding_energy_eV": {"r²SCAN+rVV10": -3.02, "rev-vdW-DF2": -2.18, "optB88-vdW": -2.4, "spread": "0.84 eV (28%)"}, "vibrations": "estimated", "desorption": {"log10_prefactor_per_second_at_250_C": 17.0, "log10_rate_constant_per_second": {"r²SCAN+rVV10": [-18.8, -11.9, -7.3], "rev-vdW-DF2": [-8.8, -3.8, -0.5], "optB88-vdW": [-11.5, -6.0, -2.3], "spread": [10.0, 8.1, 6.8]}}}, "fastest_reaction_by_r²SCAN+rVV10_at_250_C": {"equation": "[C₂H₄]H* + RuO₄ → [C₂H₄]ORuO₂(OH)*, where the inhibitor's group is in square brackets", "doubts": ["Some of these results are doubtful; see the notes after them."], "sort": "an attack at a C–H bond of the inhibitor's, whose carbon is bonded to C", "reaction_energy_eV": {"r²SCAN+rVV10": -3.24, "rev-vdW-DF2": -2.61, "optB88-vdW": -2.78, "spread": "0.63 eV (19%)"}, "vibrations": "estimated", "notes_on_the_results": {"doubts": ["No barrier was found on the path to its product, so its rate is an upper limit.", "That nothing hinders its way from the gas is the learned potential's finding alone."]}}, "log10_rate_of_the_fastest_reaction_per_site_per_second": {"r²SCAN+rVV10": [4.3, 4.3, 4.2], "rev-vdW-DF2": [4.3, 4.3, 4.2], "optB88-vdW": [4.3, 4.3, 4.2], "spread": [0.0, 0.0, 0.0]}}}, "precursor_on_a_layer_with_one_molecule_missing": {"Cu(111)": {"note": "These take the layer as given, though r²SCAN+rVV10 doesn't show it to stay at 150 or 250 or 350 °C.", "cell": "1.48 nm², with 132 atoms in the slab and its layer, 2×2 k-points and a cutoff of 540 eV", "not_searched": ["No further reaction was searched, since in the learned potential the precursor reacts freely with the face itself."], "whole_molecule": {"held_by": "bonding of its O to the face's Cu and bonding of its Ru to the face's Cu", "shortest_distances_Å": {"its O to the face's Cu": 1.95}, "height_of_its_Ru_above_the_undisturbed_layer's_highest_heavy_atom_Å": -0.3, "bader_charge_of_the_bound_molecule_e": -2.02, "binding_energy_eV": {"r²SCAN+rVV10": -3.74, "rev-vdW-DF2": -2.74, "optB88-vdW": -2.9, "spread": "1.00 eV (27%)"}, "vibrations": "estimated", "desorption": {"log10_prefactor_per_second_at_250_C": 17.0, "log10_rate_constant_per_second": {"r²SCAN+rVV10": [-27.4, -18.9, -13.2], "rev-vdW-DF2": [-15.5, -9.3, -5.1], "optB88-vdW": [-17.3, -10.8, -6.3], "spread": [11.9, 9.6, 8.1]}}}, "fastest_reaction_by_r²SCAN+rVV10_at_250_C": {"equation": "RuO₄ → RuO₃* + O*", "doubts": ["Some of these results are doubtful; see the notes after them."], "sort": "scission of its Ru–O bond", "lengths_at_its_top_Å": {"Ru–O, parting": 2.67}, "barrier_eV": {"r²SCAN+rVV10": 0.68, "rev-vdW-DF2": 0.71, "optB88-vdW": 0.74, "spread": "0.06 eV (9%)"}, "top_eV": {"r²SCAN+rVV10": -3.06, "rev-vdW-DF2": -2.03, "optB88-vdW": -2.15, "spread": "1.03 eV (34%)"}, "reaction_energy_eV": {"r²SCAN+rVV10": -3.26, "rev-vdW-DF2": -2.27, "optB88-vdW": -2.39, "spread": "0.99 eV (30%)"}, "vibrations": "from the clean face and estimated", "log10_prefactor_per_second_at_250_C": 13.2, "notes_on_the_results": {"doubts": ["By r²SCAN+rVV10 at 250 °C its product mostly falls back, so its rate rests on the assumed further step, and would be higher if that is quicker, as when its parts move apart on the metal or one of them desorbs."]}}, "log10_rate_of_the_fastest_reaction_per_site_per_second": {"r²SCAN+rVV10": [-5.6, -4.4, -3.6], "rev-vdW-DF2": [-5.5, -4.3, -3.5], "optB88-vdW": [-5.8, -4.6, -3.7], "spread": [0.3, 0.3, 0.2]}}}, "comparison": {"about": "These are calculated steps on ideal slabs, and no forecast of whether or where a film grows, even where the methods agree. A rule that we built on such steps called 22 of 50 published cases of selective deposition rightly (44%), where always saying “no selectivity” gets 25. What follows comes from the same states as the rates above. The precursor's uptake is how often an empty site gains it for at least a second. Where the bound molecule stays that long, every collision is assumed to count, less any that a calculated saddle before that state turns back. Otherwise it's the collisions times the chance of its likeliest reaction that leaves its central atom there. It has a range where a product can fall back or carry that atom off, or where the whole molecule, if it ignored its neighbours, would fill most sites but leaves within a second, as the further step that uses that state up takes a second or no time. Where r²SCAN+rVV10 has a by-product leave within that second, its calculated exit is the further step, and gives no range. By our own criterion the inhibitor stays where a lone molecule takes the layer's form within 100 s at 100 Pa, and then can't return to the gas within a second. A form that loses an H to a metal, or an acidic one to a bare metallic nitride's N or a metal's adsorbed O (whose hop to the metal is assumed), stays instead unless it's over 0.2 eV uphill in free energy, with that H adsorbed or gone as H₂ at 0.1 Pa, and always where we lack the H's energy. The layer is then taken to be complete, unless heat removes one of its molecules, or takes one over the top of a scission on a metal (other than a β hydrogen's), within a second, which may only thin it, and the precursor then has no rate. Nor has it where a form that wouldn't last crosses such a top, or loses one of two fragments other than H, sooner than it returns to the gas. Otherwise, where no form stays the surface is taken to be clean, though a few molecules may still break there, and where only another form does, whose layer wasn't calculated, the precursor has no rate. A layer is full by our own cut-off on what a further molecule gains, and a missing molecule's site is as it was before the inhibitor came. Further bonds, cross-links and reactions of a molecule's leftover ligands are left out, and only a few sorts of loss were searched. A form that has given off a by-product is assumed not to return, though on a hydroxylated oxide it might, by taking a neighbouring OH's proton.", "the_inhibitor's_fate": {"Cu(111)": {"r²SCAN+rVV10": ["thins or decomposes", "thins or decomposes", "thins or decomposes"], "rev-vdW-DF2": ["thins or decomposes", "thins or decomposes", "thins or decomposes"], "optB88-vdW": ["thins or decomposes", "thins or decomposes", "thins or decomposes"]}, "SiOCH": {"r²SCAN+rVV10": ["reacts too slowly to stay", "reacts too slowly to stay", "reacts too slowly to stay"], "rev-vdW-DF2": ["reacts too slowly to stay", "reacts too slowly to stay", "reacts too slowly to stay"], "optB88-vdW": ["reacts too slowly to stay", "reacts too slowly to stay", "reacts too slowly to stay"], "HSE06-D3(BJ)": ["reacts too slowly to stay", "reacts too slowly to stay", "reacts too slowly to stay"]}}, "log10_of_the_precursor's_uptake_on_Cu(111)_over_that_on_SiOCH": {"without the inhibitor": {"r²SCAN+rVV10": [13.2, 11.5, 10.2], "rev-vdW-DF2": [13.8, 11.9, 10.6], "optB88-vdW": [12.0, 10.5, 9.5], "spread": [1.8, 1.4, 1.1]}}, "at_250_C": {"the inhibitor": "By r²SCAN+rVV10, on Cu(111) the inhibitor thins or decomposes, and on SiOCH it reacts too slowly to stay. On Cu(111) heat removes a better-held molecule of the layer in about 10^-6 s (C₂H₅* → C₂H₄ + H*, +0.9 eV). What that leaves can differ from the calculated gap. On Cu(111) H₂ removes a better-held molecule of the layer in about 10^0 s (C₂H₅* + H₂ → C₂H₆ + H*, -1.0 eV). What that leaves can differ from the calculated gap.", "without the inhibitor": "By r²SCAN+rVV10, on Cu(111) the precursor binds by 3.6 eV and stays, and is assumed to be taken up at every collision, which is an upper limit, as any barrier on its way in is left out. On SiOCH the precursor is taken up by reacting (C–H* + RuO₄ → C–(RuO₄·H)*), at about 10^-7 s⁻¹. On SiOCH a reaction whose path wasn't found could be faster. Its calculated uptake is at least tenfold faster on Cu(111) by all 3 methods."}}, "run_times": {"about": "Measured hours of all the calculations that this pair draws on, most of which other records share. A card is a GPU.", "programs": ["dft", "dft", "PET-MAD-S 1.6.0", "simple-dftd3 1.7"], "r²SCAN+rVV10": {"core_hours": 1305.05}, "rev-vdW-DF2": {"core_hours": 142.4}, "optB88-vdW": {"core_hours": 141.02}, "HSE06-D3(BJ)": {"core_hours": 4.58, "card_hours": 0.05}, "ωB97M-V": {"core_hours": 2.64, "card_hours": 0.11}, "searches, and other runs": {"core_hours": 307.73, "card_hours": 0.11}}}